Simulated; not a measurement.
{"formula": "RbF", "space_group": "Fm-3m", "property": "sound speeds, the Debye temperature, and rough estimates of the thermal conductivity", "method": {"name": "Christoffel's equation for sound, starting from the crystal as relaxed in BEEF-vdW", "program": "VASP 6.6.1", "run_in": "BEEF-vdW", "by_quantity": ["Debye temperature, longitudinal speed of sound, transverse speed of sound: BEEF-vdW, from the elastic constants"], "in_general": "The elastic constants, from strained cells in the ground state's own method, give the speeds and the Debye temperature. Cahill's model gives the conductivity of a glass, and Slack's formula a rough one for the crystal, with no scattering calculated and the anharmonicity guessed from Poisson's ratio. In our test on 51 measured crystals, with r²SCAN's elastic constants, Slack's was typically off by a factor of 2.6, either way. The ground state's own program gives the stresses. Our own scripts fit the elastic constants to them, and apply the published formulas."}, "structure": {"cell": {"a": 5.83}, "sites": [["Rb", "4a", 0, 0, 0], ["F", "4b", 0.5, 0.5, 0.5]], "relaxed_in": "BEEF-vdW", "starting_structure": "a measured one from the Crystallography Open Database"}, "values": {"longitudinal_sound_speed_of_a_polycrystal_in_km/s": 3.28, "shear_sound_speed_of_a_polycrystal_in_km/s": 1.86, "Debye_mean_of_the_sound_speeds_in_km/s": 2.06, "highest_sound_speed_in_any_direction_in_km/s": 3.52, "lowest_sound_speed_in_any_direction_in_km/s": 1.68, "acoustic_impedance_of_a_polycrystal_in_MRayl": 11.5, "Debye_temperature_from_the_elastic_constants_in_K": 210, "least_lattice_thermal_conductivity_at_300_K_by_Cahill's_model_in_W/(m_K)": 0.44, "lattice_thermal_conductivity_at_300_K_by_Slack's_formula_in_W/(m_K)": 3.8}, "notes_on_the_results": {"notes": ["Sound, from the elastic constants by VASP's BEEF-vdW: in a polycrystal 3.28 km/s lengthwise and 1.86 in shear, from a bulk modulus of 21.6 GPa, a shear modulus of 12.1 GPa and a density of 3.50 g/cm³. Its acoustic impedance is 11.5 MRayl.", "The three waves' speeds in km/s are 3.52, 1.68 and 1.68 along a. Over all directions they range from 1.68 to 3.52.", "Debye temperature: 210 K, from a mean speed of 2.06 km/s, which is over the single crystal's directions and weights the slowest waves most.", "Cahill's model gives 0.44 W/(m K) at 300 K for the conductivity that its lattice would have as a glass, which is roughly the least that it could have.", "Slack's formula gives 3.8 W/(m K) at 300 K, for 2 atoms in the primitive cell and a Grüneisen parameter of 1.57, which is only guessed from Poisson's ratio, 0.26. No scattering of phonons was calculated."]}, "run_times": {"this_calculation": ["The learned potential PET-OMat, finite-difference Hessian to precondition DFT's relaxation, 2 runs (2 atoms): 1 s each on 4 vCPUs (AMD EPYC).", "VASP, BEEF-vdW relaxation in a fixed cell for the elastic constants, 2 runs (2 atoms, 7×7×7 k-mesh, 1 step): 24 s each on 16 vCPUs (AMD EPYC).", "Together these used 13 vCPU-minutes."]}}